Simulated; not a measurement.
{"formula": "La2In5Ga", "space_group": "Amm2", "property": "optical response and colour of a metal", "method": {"name": "r²SCAN", "program": "dft", "known_error": "In our tests on 21 metals, its reflectance near 633 nm missed the measured one by 4 percentage points in the median, but by 19 to 28 in copper, TiN and AuAl₂, and in an earlier test by 38 in VN."}, "notes": ["The spectrum is that of independent particles, without local fields or spin–orbit coupling. The free electrons' damping isn't calculated, but taken as 0.1 eV. The transitions between bands are smeared by 0.1 eV, and their lifetimes, which would smooth peaks and dips, are left out.", "A reflectance is a flat surface's at normal incidence, and the colour is that of its mirror reflection in daylight. They and ε are means over polarisations. The film is free-standing and has that mean ε, and the sunlight is AM1.5G. The sphere is far smaller than the wavelength, and a value for a range is a mean over photon energy.", "r²SCAN misplaces the f levels of La, so the transitions from or to them are unreliable.", "The lowest plasmon is taken as the first energy at which ε₁ rises through zero with an ε₂ under 2, or under 5 if that zero is sharp. The strongest peak of energy loss can lie far higher. Over 8 eV ε₁ often grazes zero, so the plasmon can be many eV wide, and another zero could have counted. Its energy hasn't been tested against measurement."], "values": {"unscreened_plasma_energy_of_free_electrons_eV": 3.61, "least_unscreened_plasma_energy_over_polarisations_eV": 2.78, "polarisation_of_plasmon_and_onset": "along a", "lowest_plasmon_eV": 12.0, "interband_onset_eV": null, "reflectance_percent": {"450 nm": 55, "550 nm": 67, "633 nm": 69, "650 nm": 70}, "permittivity_at_633_nm": {"ε1": -15, "ε2": 26}, "interband_ε2": {"0.5 eV": 49, "0.75 eV": 46, "1 eV": 57, "1.25 eV": 53, "1.5 eV": 47, "2 eV": 24, "3 eV": 13, "5 eV": 7.0}, "plasmonic_quality_−ε1/ε2_at_633_nm": 0.57, "colour_CIELAB": {"L*": 85, "a*": -1, "b*": 9, "C*": 9}, "sunlight_absorbed_by_an_opaque_piece_percent": 34, "daylight_through_a_10_nm_film_percent": 21, "width_of_hyperbolic_range_eV": 0.0, "absorption_of_a_small_sphere_in_water_um2_per_um3": {"400 to 700 nm": 16, "700 to 1350 nm": 3.0}, "mean_interband_ε2_from_800_to_2500_nm": 50}, "structure": {"cell": {"a": 4.962, "b": 6.926, "c": 12.24}, "sites": [["La", "2a", 0, 0, 0], ["La", "2b", 0.5, 0, 0.3451], ["In", "2a", 0, 0, 0.5248], ["In", "4d", 0, 0.2245, 0.7508], ["In", "4e", 0.5, 0.2276, 0.6039], ["Ga", "2b", 0.5, 0, 0.8181]], "relaxed_in": "r²SCAN", "starting_structure": "a calculated one from the Open Quantum Materials Database"}, "ground_state": {"method": "r²SCAN", "program": "dft", "energy_above_hull_meV_per_atom": 28, "magnetic_order": "none"}, "notes_on_the_results": {"notes": ["The free electrons' plasma energy is 3.61 eV (4.8 along a, 2.8 along b and 2.8 along c). The plasmon is given for light polarised along a, where the crystal conducts best. That polarisation's ε₁ first rises through zero at 0.87 eV, but with an ε₂ of 44 that is too damped to count as a plasmon. The lowest zero that is sharp, or has little loss, is the plasmon at 12.00 eV.", "Up to 8 eV, the mean ε₂ of the transitions between bands has a local peak of 58 at 1.1 eV. For light polarised along a, the ε₂ of the transitions between bands is already over 1 at 0.3 eV, the lowest energy that is looked at, so no onset is given. A clear window, in which it stays under 1 just above the plasmon, is looked for only where the plasmon lies under 5 eV.", "At 633 nm, depending on the polarisation, it reflects 73% along a, 69% along b and 67% along c, a contrast of 6 points.", "The absorption of a small sphere of it in water has no strong, clear peak between 0.5 and 5 eV, but rises to 65 μm² per μm³ by 5 eV. The sphere's plasmon needs ε₁ near −3.5 and a small ε₂.", "From 0.36 eV to 0.87 eV, ε₁ is negative for one polarisation and positive for another, and that is the widest of several such stretches. But to count as hyperbolic it has to be larger in size than ε₂ in both, and no such range is 0.05 eV wide. Within that stretch it comes nearest at 0.68 eV, where ε is −33 + 45i along a, 28 + 57i along b and 27 + 49i along c."]}, "run_times": {"this_property": ["r²SCAN single point with independent-particle optics (8 atoms, 280 k-points, 140-point k-mesh for the optics, 134 bands, k·p interpolation between the k-points): 1.8 min on 4 vCPUs (Intel Xeon)."]}}